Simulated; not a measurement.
{"formula": "BiFeO3", "space_group": "R-3c", "property": "effective masses", "method": {"name": "r²SCAN+U without spin–orbit coupling or phonons, as the bare bands' conductivity masses, averaged over each edge's carriers at 300 K", "program": "The DFT code and BoltzTraP2 26.3.1", "known_error": "We have no test on magnets, whose masses depend strongly on the functional and the U."}, "notes": ["A carrier's mass is the harmonic mean over directions.", "The distance to the next band is the least at one k-point, among the states within 0.1 eV of the edge.", "Spin–orbit coupling on its heavy atoms can change the masses markedly.", "The moments are held in their order, which a real crystal may have lost at 300 K. Another order, even of nearly the same energy, can halve or double a heavy mass.", "These masses can depend strongly on the U, and with the same U two codes differed by a quarter in one of our tests. Real carriers in such a crystal may hop as small polarons, which are left out.", "Coordinates of k are in the reciprocal axes of the conventional cell.", "The remaining notes are on the crystal's structure and ground state.", "In our tests on oxides, the gap in r²SCAN with a U missed measured ones by 0.5 eV on average, and was about as often too wide as too narrow.", "With spin–orbit coupling a gap in r²SCAN+U is usually too narrow, so it needn't be nearer the real one than the gap without.", "r²SCAN+U can choose the wrong magnetic order, or give one to a crystal that really has none."], "caution": "Some of these results are doubtful; see the notes after them.", "structure": {"cell": {"a": 5.582, "c": 13.308}, "sites": [["Bi", "6a", 0, 0, 0.25], ["Fe", "6b", 0, 0, 0], ["O", "18e", 0.4163, 0, 0.25]], "relaxed_in": "r²SCAN+U (U = 2.5 eV on Fe)", "starting_structure": "a calculated one from the Open Quantum Materials Database"}, "values": {"electron_mass_mₑ": 0.68, "electron_masses_by_direction_mₑ": {"in the ab plane": 1.1, "along c": 0.4}, "electron_density_of_states_mass_mₑ": 0.73, "effective_density_of_conduction_states_at_300_K_per_cm3": 1.6e+19, "conduction_bottom_at": "zone-boundary point k = (0, 0, 1.5)", "distance_to_the_next_conduction_band_of_its_spin_eV": 0.55, "hole_mass_mₑ": 1.7, "hole_masses_by_direction_mₑ": {"in the ab plane": 1.3, "along c": 4.4}, "hole_density_of_states_mass_mₑ": 7.9, "effective_density_of_valence_states_at_300_K_per_cm3": 5.5e+20, "valence_top_at": "near k = (0.17, 0.15, 0.94)", "distance_to_the_next_valence_band_of_its_spin_eV": 0.05}, "ground_state": {"method": "r²SCAN+U", "program": "dft", "energy_above_hull_meV_per_atom": 65, "magnetic_order": "antiferromagnetic"}, "notes_on_the_results": {"notes": ["HSE06 puts the valence top at zone-boundary point k = (0, 0, 1.5), so the holes' masses may differ from these.", "The remaining notes are on the crystal's structure and ground state.", "Another structure of this formula, a measured one (COD 2102909) in space group R3c, lies 62 meV per atom below the crystal."]}, "run_times": {"this_property": ["r²SCAN+U single point with band energies, 5 runs (10 atoms, 7×7×7 k-mesh, spin-polarised): from 10 s (bands at 78 k-points) to 21 s (bands at 320 k-points) on 16 vCPUs (AMD EPYC), summing to 68 s.", "r²SCAN+U single point with band energies (10 atoms, 7×7×7 k-mesh, bands at 1 k-point, spin-polarised): 16 s on 4 vCPUs (Intel Xeon).", "BoltzTraP2, band interpolation and Boltzmann transport (10 atoms, 10 bands, 588 irreducible k-points): 11 s on 4 vCPUs (Intel Xeon).", "Together these used 20 vCPU-minutes."]}}